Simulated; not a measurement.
{"what": "Modifying a surface, as before an etch: added I, on bare Rh(111)", "coverage": "1 I atom in the cell, which is 1.3 per nm², or 1/12 for each (1×1) cell of the unreconstructed face", "series": "The coverage changes, through 1, 3, 4, 6 and 9 in the cell.", "method": "Plane-wave PAW DFT in our DFT code, with a smooth cutoff centred on 570 eV, a shifted 4×4 mesh, a dipole correction, and Gaussian smearing of 0.2 eV, extrapolated to zero. Slabs and gases were relaxed in r²SCAN+rVV10. RPBE and rev-vdW-DF2 are single points on the r²SCAN+rVV10 structures and lattice, and of those only rev-vdW-DF2 has dispersion. The cell keeps the untreated lattice, so a modified layer can be strained. Energies have no zero-point, thermal or spin–orbit terms, and none is a barrier. Each slab's energy had a search for lower electronic states, spin-polarised ones included. Each gas is the lowest of a few shapes, in each functional's own lowest spin, which needn't be the measured ground state.", "starting_surface": "Rh₆₀, over 74.6 Å². The slab was cut from the bulk crystal, with 5 atomic layers. The lowest 2 are held at the bulk's places.", "search": "Basin hopping with short anneals, on the learned potentials PET-MAD-XS and PET-MAD-S (1.6), which have no spin, tried 7,444 structures, with the added atoms on the surface, in its bonds and beneath it. The lowest structures with other added elements were also tried here, first on a learned potential. The surface's own atoms could move, but none was added or lost. A structure didn't count if a molecule had come off, if two like added atoms had bonded, if one lay among the held atoms, or if it stood over 6 Å above the starting top. DFT calculated 4 of them and relaxed 3, with PET-MAD-S choosing the optimiser's steps. The lowest in this cell needn't be the real surface's form, nor one that it can reach.", "known_errors": "This kind's check against measurements passed for structures, and missed for energies and levels. In r²SCAN+rVV10, 25 bond lengths of adatoms on metals, Si and Ge were off by a mean 1.3% (0.03 Å), and the commonest site was right in all 30 layers, though for I on Ni(100) the lowest structure was a rebuilt one, and not the measured overlayer. It overbound H, O, Cl and I on metals by a mean 12% of the bond to the free atom (0.41 eV in 14 cases, against a mark of 8%), and by 28% in the four with a halogen. On those 14, rev-vdW-DF2 erred by 12% and RPBE by 5%. They take the lowest calculated coverage, which can be below the measured one. In r²SCAN+rVV10, eight changes of a work function, ionisation energy or electron affinity were off by a mean 38% (0.51 eV, against a mark of 25%), and 11 of 12 measured signs were right. The largest error was 87% (2.6 eV), for O on diamond, where the search found a rebuilt layer that the real surface needn't have. Against nine measured enthalpies of reactions among main-group gases, the bare electronic energies were off by a mean 2% (0.16 eV) in r²SCAN+rVV10, 8% in RPBE, 5% in rev-vdW-DF2 and 2% in HSE06. Against four of tungsten's fluorides, which also lack spin–orbit coupling, r²SCAN+rVV10 overbound by a mean 7% (0.9 eV). Removal energies haven't been checked against measurements, and aren't etch rates. They can jump by several eV between coverages, with how well the hole heals. Of about 1,600 whose remaining atoms another calculation also reached, a fifth were over 10% lower with the rest in its lowest known form. RPBE's removal energies can be far below the others'. In one test each on Si, TiN and HfO₂, relaxing the slabs in RPBE at its own volume raised them by 1, 5 and 19% (up to 0.65 eV), which closed under a fifth of that difference. A second search, twice as hard and from another seed, ended over 0.05 eV a cell above or below the first in 3 of 78 plain overlayers, and in 33 of 76 rebuilt layers. Those 33 differed by a median 3% of the mean reaction energy (0.04 eV), and four by over 10%. On the same structures and one k-point, VASP differed from our DFT code by a mean 0.7% in both 173 reaction energies (0.01 eV) and 100 removal energies (0.03 eV).", "doubts": ["Some of these results are doubtful; see the notes after them."], "lowest_structure_in_r²SCAN+rVV10": "The added atoms lie on the surface, and break none of its back bonds.", "reaction_energies_eV (negative is downhill)": [{"reaction": "1/2 I₂(g) → I(surface)", "mean_from_the_starting_surface": {"r²SCAN+rVV10": -2.52, "RPBE": -1.62, "rev-vdW-DF2": -2.26}, "methods_on_its_sign": "they agree"}, {"reaction": "I(g) → I(surface)", "mean_from_the_starting_surface": {"r²SCAN+rVV10": -3.56, "RPBE": -2.61, "rev-vdW-DF2": -3.38}, "methods_on_its_sign": "they agree"}, {"reaction": "HI(g) → I(surface) + 1/2 H₂(g)", "mean_from_the_starting_surface": {"r²SCAN+rVV10": -2.47, "RPBE": -1.58, "rev-vdW-DF2": -2.26}, "methods_on_its_sign": "they agree"}], "taking_off_an_atom": {"about": "The energy to take one atom of the surface into the gas, alone or with ligands from within 5 Å. PET-MAD-S ranked up to 12 unlike atoms that have enough within that reach, mostly with only their own and the nearest others, and DFT relaxed what the easiest of those left behind. That had no further search, so each value is an upper bound on its reaction's energy in this cell. A lone atom was taken from a modified site. Bonds and moves are net changes, since a like atom can drop into the hole. Only these products were tried.", "from_this_surface": [{"leaves_as": "Rh(g)", "its_unpaired_electrons_in_r²SCAN+rVV10": 3, "energy_eV": {"r²SCAN+rVV10": 6.98, "RPBE": 6.02, "rev-vdW-DF2": 7.21}, "methods_on_the_sign": "they agree", "bonds_cut": {"Rh–Rh": 9, "Rh–I": 1}, "net_bonds_gained_by_the_rest": {"Rh–I": 4}, "atoms_tried": 1, "largest_move_of_the_rest_Å": 1.81, "doubts": ["Some of these results are doubtful; see the notes after them."], "notes_on_the_results": {"doubts": ["It's magnetic in r²SCAN+rVV10 (10.7 μB over all atoms) but hardly or not at all in RPBE, so that may be r²SCAN's known excess of magnetism.", "In r²SCAN+rVV10 the program warned of: unconfirmed state.", "In RPBE the program warned of: unconfirmed state.", "In rev-vdW-DF2 the program warned of: unconfirmed state."]}}], "from_the_starting_surface": [{"leaves_as": "Rh(g)", "its_unpaired_electrons_in_r²SCAN+rVV10": 3, "energy_eV": {"r²SCAN+rVV10": 7.18, "RPBE": 6.11, "rev-vdW-DF2": 7.41}, "methods_on_the_sign": "they agree", "bonds_cut": {"Rh–Rh": 9}, "atoms_tried": 1, "largest_move_of_the_rest_Å": 0.04, "doubts": ["Some of these results are doubtful; see the notes after them."], "notes_on_the_results": {"doubts": ["It's magnetic in r²SCAN+rVV10 (10.7 μB over all atoms) but hardly or not at all in RPBE, so that may be r²SCAN's known excess of magnetism.", "In r²SCAN+rVV10 the program warned of: unconfirmed state.", "In RPBE the program warned of: unconfirmed state.", "In rev-vdW-DF2 the program warned of: unconfirmed state."]}}]}, "the_modified_layer": {"about": "All in r²SCAN+rVV10, as means over each group. For the surface's own atoms, two numbers are the values before and after the modification. Bonds are judged by distance. A back bond joins two of the starting surface's atoms, other than H and terminal groups, and counts as broken once it's 25% longer or another atom has gone into it. ICOHP (more negative for a stronger covalent bond, and not a bond energy) and the bond order ICOBI come from our DFT code's own, still provisional projection, and compare only between bonds of the same elements. Bader's charges are left out where their basins are in doubt. Löwdin's depend on the projection, and show only trends.", "added_atoms": [{"atoms": "1 I, bonded to 3 Rh, in an fcc hollow", "height_over_those_Å": 2.12, "Bader_charge_e": -0.07, "Löwdin_charge_e": 0.07, "I–Rh": {"length_Å": 2.656, "ICOHP_eV": -1.89, "ICOBI": 0.33}}], "lowest_and_highest_added_atom_over_the_starting_top_Å": [2.15, 2.15], "mean_distance_to_the_nearest_like_added_atom_Å": {"I": 9.28}, "the_surface's_atoms": [{"atoms": "3 Rh, bonded to 1 I of the added atoms", "rise_Å": 0.04, "Bader_charge_e": [-0.05, -0.02], "change_of_Löwdin_charge_e": 0.02, "size_of_the_Hirshfeld_moment_μB": [0.26, 0.02], "back_bonds_an_atom": {"before": 9.0, "kept": 9.0}, "kept_back_bonds": {"to": "Rh", "length_Å": [2.668, 2.695], "ICOHP_eV": [-1.27, -1.19], "ICOBI": [0.255, 0.229]}}], "broken_back_bonds_in_the_cell": 0, "the_cell's_net_and_summed_absolute_moments_μB": {"before": [8.81, 10.3], "after": [5.54, 6.8], "note": "5.6 of that last sum lies on the held atoms at the slab's back, and not in the modified layer."}}, "levels_eV": {"work_function_before_and_after": {"r²SCAN+rVV10": [5.24, 4.85], "RPBE": [4.99, 4.59], "rev-vdW-DF2": [5.44, 4.96]}, "its_change": {"r²SCAN+rVV10": -0.39, "RPBE": -0.4, "rev-vdW-DF2": -0.48}}, "other_structures": {"others_that_r²SCAN+rVV10_relaxed_to_within_0.01_to_0.2_eV_a_cell": 1, "some_with_other_sites_or_bonds (which needn't be the next lowest)": [{"r²SCAN+rVV10_energy_above_this_one_eV_a_cell": 0.06, "added_atoms": "1 I bonded to 3 Rh, in an hcp hollow. Broken bonds of the surface's own: 0."}, {"r²SCAN+rVV10_energy_above_this_one_eV_a_cell": 0.8, "added_atoms": "1 I bonded to 3 Rh. Broken bonds of the surface's own: 21. New ones: 21."}]}, "structure": {"about": "Relaxed in r²SCAN+rVV10, in Cartesian Å, and without its 36 deepest atoms.", "cell": [[9.279, 0.0, 0.0], [-4.639, 8.036, 0.0], [0.0, 0.0, 28.0]], "added": ["I 2.32 4.02 12.85"], "others": ["Rh 1.52 2.63 10.73", "Rh 1.52 5.41 10.73", "Rh 3.92 4.02 10.73", "Rh -0.79 6.70 10.69", "Rh -3.08 5.37 10.69", "Rh -3.09 8.02 10.69", "Rh 8.49 1.33 10.69", "Rh 6.19 0.01 10.69", "Rh 6.20 2.67 10.69", "Rh 3.88 1.31 10.69", "Rh -0.80 4.02 10.69", "Rh 3.88 6.72 10.69", "Rh 0.78 1.35 8.56", "Rh 0.78 6.69 8.56", "Rh 5.40 4.02 8.56", "Rh 3.09 5.35 8.55", "Rh 0.78 4.02 8.55", "Rh 3.09 2.68 8.55", "Rh 3.10 0.00 8.54", "Rh -1.55 2.68 8.54", "Rh -1.55 5.35 8.54", "Rh 5.41 1.34 8.54", "Rh 5.41 6.70 8.54", "Rh 3.10 8.03 8.54"]}, "notes_on_the_results": {"doubts": ["It's magnetic in r²SCAN+rVV10 (6.8 μB over all atoms) but hardly or not at all in RPBE, so that may be r²SCAN's known excess of magnetism.", "In r²SCAN+rVV10 the program warned of: unconfirmed state.", "In RPBE the program warned of: unconfirmed state.", "In rev-vdW-DF2 the program warned of: unconfirmed state.", "Of the starting surface: It's magnetic in r²SCAN+rVV10 (10.3 μB over all atoms) but hardly or not at all in RPBE, so that may be r²SCAN's known excess of magnetism."]}, "run_times": ["r²SCAN+rVV10 relaxation of the starting surface in our DFT code, with other functionals' single points (60 atoms): 2,460 s on 16 vCPUs (AMD EPYC).", "r²SCAN+rVV10 relaxations of a gas in our DFT code, with other functionals' single points, 5 runs (1 to 2 atoms): 29 to 745 s each on 8 vCPUs (AMD EPYC).", "relaxations with the treatment undone, on the learned potential PET-MAD-S (1.6): 22 s on 32 vCPUs (AMD EPYC 9755).", "r²SCAN+rVV10 relaxations of the surfaces that products leave behind, in our DFT code, with other functionals' single points, 2 runs (59 to 60 atoms): 1,596 to 1,913 s each on 32 vCPUs (AMD EPYC).", "basin hopping on the learned potentials PET-MAD-XS and PET-MAD-S (1.6), 2 runs (61 atoms): 517 to 798 s each on 16 vCPUs (AMD EPYC, Intel Xeon).", "r²SCAN+rVV10 relaxations of a coverage's candidates in our DFT code, with other functionals' single points (61 atoms): 8,159 s on 32 vCPUs (AMD EPYC).", "relaxations with a learned potential, and not DFT, 2 runs (61 atoms): 1 s each on one shared H100."]}